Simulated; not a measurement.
{"formula": "W2N3", "space_group": "P3_1", "property": "plasma frequency and Fermi velocity", "method": {"name": "r²SCAN", "program": "The DFT code and BoltzTraP2 26.3.1", "known_error": "In our tests on 28 metals, its plasma frequencies missed the measured ones by 13% in the median and were mostly too high, most of all in the magnets Fe and FeSn, at 1.7 and 2.6 times the measured."}, "notes": ["BoltzTraP2 interpolated the bands from 304 irreducible k-points. The sums over the Fermi surface are at 300 K, without spin–orbit coupling. The plasma frequency is Drude's, unscreened. All electrons are taken to have one mean free path λ, which isn't calculated. Correlations that make electrons heavier are left out."], "caution": "Some of these results are doubtful; see the notes after them.", "structure": {"cell": {"a": 4.975, "c": 15.215}, "sites": [["W", "3a", 0.1054, 0.5507, 0], ["W", "3a", 0.1082, 0.2198, 0.6747], ["W", "3a", 0.1079, 0.5541, 0.179], ["W", "3a", 0.4431, 0.2259, 0.008], ["N", "3a", 0.105, 0.222, 0.2542], ["N", "3a", 0.1131, 0.5502, 0.5876], ["N", "3a", 0.1113, 0.8732, 0.0885], ["N", "3a", 0.1286, 0.5712, 0.7552], ["N", "3a", 0.446, 0.2116, 0.7558], ["N", "3a", 0.4454, 0.2324, 0.5885]], "relaxed_in": "r²SCAN", "starting_structure": "a calculated one from the Open Quantum Materials Database"}, "values": {"plasma_frequency_eV": 0.68, "rms_fermi_velocity_1e5_m_per_s": 2.53, "resistivity_times_mean_free_path_1e-16_ohm_m2": 345, "lowest_plasma_frequency_eV": 0.48, "highest_plasma_frequency_eV": 0.76, "resistivity_times_mean_free_path_along_best_axis_1e-16_ohm_m2": 312, "resistivity_times_mean_free_path_along_worst_axis_1e-16_ohm_m2": 438}, "ground_state": {"method": "r²SCAN", "program": "dft", "energy_above_hull_meV_per_atom": 0, "magnetic_order": "none"}, "notes_on_the_results": {"notes": ["The plasma frequency is 0.76 eV in the ab plane and 0.48 along c, with a root mean square of 0.68. On their own k-mesh, these sums have 0.030 states per eV and atom at the Fermi level.", "The resistivity times λ is 312 × 10⁻¹⁶ Ω m² in the ab plane and 438 along c, with a harmonic mean of 345.", "In this method it has few carriers, whose number rests on a slight overlap of the bands, so these figures are only rough.", "The remaining notes are on the crystal's structure and ground state.", "The ground state's bands, in r²SCAN, touch or overlap only slightly, and that functional can close a real gap."]}, "run_times": {"this_property": ["r²SCAN single point with band energies, 5 runs (30 atoms, 147 k-points): from 23 s (bands at 39 k-points) to 1.9 min (bands at 320 k-points) on 16 vCPUs, summing to 6.2 min.", "BoltzTraP2, band interpolation and Boltzmann transport, 3 runs (30 atoms, 5 bands): from 2 s (39 irreducible k-points) to 2 s (304 irreducible k-points) on 4 vCPUs (Intel Xeon), summing to 6 s.", "Together these used 99 vCPU-minutes."]}}